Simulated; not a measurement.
{"formula": "MgTi4Te8", "space_group": "R-3m", "property": "band gap", "method": {"name": "HSE06, without phonons or spin–orbit coupling", "program": "dft", "known_error": "In our tests HSE06 left no gap in two magnets that are measured to have one of about 1 eV or more."}, "notes": ["The calculation keeps the crystal's symmetry, so it could miss a gap that needs orbitals or charges to order, or atoms to pair.", "The remaining notes are on the crystal's structure and ground state.", "r²SCAN+rVV10 can give a metal moments that are too large, or that the real one lacks, and can choose the wrong order."], "caution": "Some of these results are doubtful; see the notes after them.", "structure": {"cell": {"a": 7.68, "c": 21.069}, "sites": [["Mg", "3a", 0, 0, 0], ["Ti", "3b", 0, 0, 0.5], ["Ti", "9d", 0.5, 0, 0.5], ["Te", "6c", 0, 0, 0.2466], ["Te", "18h", 0.1653, 0.8347, 0.5802]], "relaxed_in": "r²SCAN+rVV10", "starting_structure": "a calculated one from the Alexandria database"}, "values": {"band_gap_eV": 0.0, "sizes_of_the_largest_moments_within_atomic_spheres_μB": {"Ti": 0.86}}, "ground_state": {"method": "r²SCAN+rVV10", "program": "dft", "energy_above_hull_meV_per_atom": 48, "band_gap_eV": 0.0, "band_gap_with_spin_orbit_eV": 0.0, "magnetic_order": "ferromagnetic", "kind_of_order_is_decided_in_this_method": false}, "notes_on_the_results": {"notes": ["Neither spin has a gap at the Fermi level in HSE06.", "HSE06's state is the lower of two that were found with the d or f orbitals filled differently, by 8 meV per atom.", "HSE06's run for the gap ends with other moments than the ground state's: the net moment per formula unit goes from 2.15 to 2.64 μB.", "The remaining notes are on the crystal's structure and ground state.", "The magnetic order is undecided, since the lowest states are too close to rank with confidence."]}, "run_times": {"this_property": ["HSE06 single point with band energies (13 atoms, 50 k-points, bands at 8 k-points, spin-polarised): 2.5 min on 16 vCPUs (AMD EPYC).", "HSE06 single point with band energies (13 atoms, 50 k-points, bands at 8 k-points, spin-polarised): 1.9 min on 32 vCPUs (AMD EPYC).", "PBEsol+U single point, 9 runs (13 atoms, 2×2×2 k-mesh, spin-polarised): 21 s to 3.6 min each on 4 vCPUs, summing to 12 min.", "PBEsol+U search for the lowest filling of the orbitals (13 atoms, 2×2×2 k-mesh, spin-polarised, light settings): 8.3 min on 4 vCPUs (AMD EPYC).", "PBEsol+U single point, 2 runs (13 atoms, 2×2×2 k-mesh, spin-polarised): 12 to 64 s each on 4 vCPUs.", "Together these used 3.1 vCPU-hours."]}}